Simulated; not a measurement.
{"material": "amorphous SiO₂/largely crystalline HfO₂ with an oxide layer of 50% Ag and 50% Dy", "family": "dipole layers between amorphous silica and largely crystalline hafnia", "design": {"dopant": "Ag", "codopant": "Dy", "share": 50}, "added_cations_1e14_per_cm2": {"Ag": 3.63, "Dy": 3.63}, "method": "Learned potentials made this structure. NEP89 quenched the two films, and PET-MAD relaxed them, and then, with every mass set to 25 u, melted the middle of the stack at 5000 K, held it at 3200 K for 4.5 ps, cooled it to 1400 K in 9 ps and then to 100 K, and relaxed it. r²SCAN in our DFT code at 500 eV (PAW, Γ point, dipole correction) then relaxed it for up to 12 steps, towards 0.12 eV/Å. Atoms tagged 0 stayed where the potentials put them, and those tagged 2 moved as one body. The undoped stacks' and crystalline oxides' values were calculated beforehand in our DFT code, with the same PAW files. A threshold shift is the vacuum step of a blank, which is the same stack with a layer of HfO₂, less this stack's. The learned potential is poor for open 4f shells, so it melted Y in place of Dy, and only the DFT relaxation tells the two apart. There Dy is trivalent, with its 4f electrons held in the core, so their levels are left out of the gap.", "check_against_measurements": "This method missed its check: for six elements, differences between mean shifts were 0.32 V off, where 0.25 was allowed and predicting no change gives 0.44. That supports a large change's direction, and not its size. The other quantities are unchecked. No measured shift was compared for Ag. Measured with Dy alone, in other stacks: about −0.25 V from a 1 nm cap, of which an unknown share reached the interface (Van Elshocht et al., Journal of Vacuum Science and Technology B 27, 209, 2009).", "limits": "There is no silicon channel, gate metal or fixed charge, and the layer was put at the interface by hand. The potentials have no explicit long-range electrostatics. PET-MAD's energies favour large dipoles more than r²SCAN's do, so it probably exaggerates differences between layers. The slab's free faces can set its gap. The melt's height is fixed by an assumed volume for each oxide, which the added thickness mostly repeats.", "note": "This is one small glass. Its step scatters from glass to glass by 0.6 to 1.2 V, depending on the layer, so only the mean of many is a prediction. A state's shares are as our DFT code divides it among the atoms, and another division would give other shares.", "caution": "Some of these results are doubtful; see the notes after them.", "zero_of_the_shifts": "The blank only adds HfO₂ to HfO₂, which should shift nothing, yet its vacuum step lies 0.26 ± 0.05 V from that of the stack with no layer, for an unknown cause. So the zero of these shifts is unsure by about that much, and those from the blank were mostly more negative than the measured ones.", "threshold_shift_of_all_cells_V": {"mean": -0.834, "standard_error": 0.084, "cells": 120, "mean_from_the_stack_with_no_layer": -0.566}, "r2SCAN": {"vacuum_step_hafnia_less_silica_eV": 0.087, "slab_gap_eV": 2.662, "highest_filled_state_shares": {"O": 0.47, "Si": 0.0, "Hf": 0.02, "Dy": 0.01, "Ag": 0.5}, "lowest_empty_state_shares": {"O": 0.49, "Si": 0.07, "Hf": 0.02, "Dy": 0.01, "Ag": 0.41}, "threshold_shift_V": -1.607, "largest_force_left_eV_per_angstrom": 0.589, "dopants": {"Ag": {"effective_coordination_number": 2.52, "oxygen_bond_angstrom": 2.267, "share_of_its_oxygens_on_Si": 0.3, "share_of_its_oxygens_on_Hf": 0.8}, "Dy": {"effective_coordination_number": 5.51, "oxygen_bond_angstrom": 2.26, "share_of_its_oxygens_on_Si": 0.05, "share_of_its_oxygens_on_Hf": 1.0}}, "Si_O_Si_bridges": 46, "oxygens_on_one_Si": 4, "O_O_bonds": 0}, "structure_from_the_learned_potentials": {"cell_angstrom": [10.5, 10.5, 29.0], "elements": "O Si O Si O O O Si O O Si Si O O Si Si O Si O Si O O O O O O Si O O Si Si O Si O O O O O O O O O Si O Si Si Si Si O O O O O O O O Si Si O O O O Si Si O O Si O O O O Si O O Hf O Hf O O O O O O O Hf Hf O Hf O O O O O O O O O O O Hf O Hf O O O Hf Hf O Hf O Hf O O O O Hf O O O O O Hf Hf Hf O Hf O Hf O O O O O Hf Hf O Hf Hf Hf O Hf O Hf O Dy Dy O Dy Ag Ag O Ag O O O O O Dy O Ag", "tags": "1001101011100111000101100011100111001000000110010111100010001011001111101211211111111112221221112222222121112221222121212221111122212112222111221111111111111111", "positions_angstrom": [[6.005, 8.914, 13.522], [8.084, 5.656, 6.626], [2.458, 1.23, 7.823], [1.713, 1.103, 11.948], [4.193, 6.244, 9.967], [4.621, 7.228, 5.532], [2.528, 3.262, 9.82], [8.967, 0.831, 7.211], [6.69, 6.544, 12.581], [6.035, 8.455, 10.806], [2.89, 3.612, 11.356], [7.81, 8.662, 6.828], [7.625, 8.585, 8.461], [8.43, 6.586, 10.68], [3.253, 6.536, 11.264], [6.758, 9.317, 9.64], [8.011, 5.58, 8.255], [2.859, 3.557, 5.794], [8.404, 7.239, 6.3], [8.27, 6.263, 12.277], [5.014, 1.647, 7.269], [1.928, 7.322, 10.743], [8.801, 2.116, 11.444], [6.356, 9.006, 6.196], [0.539, 3.223, 7.991], [4.599, 8.04, 7.995], [5.818, 2.748, 11.134], [9.39, 4.26, 10.042], [6.492, 8.762, 17.801], [5.016, 5.669, 5.946], [3.93, 6.607, 8.421], [7.623, 10.473, 10.392], [1.24, 7.393, 9.255], [2.696, 5.139, 11.841], [9.648, 1.973, 6.262], [4.716, 5.544, 7.523], [1.244, 0.856, 10.35], [10.43, 6.488, 8.979], [6.643, 5.344, 5.862], [5.637, 10.237, 8.785], [2.336, 6.854, 8.179], [2.965, 3.714, 7.405], [6.07, 1.26, 8.416], [6.926, 3.902, 11.033], [5.754, 7.858, 12.354], [10.417, 3.417, 6.472], [4.815, 8.59, 6.466], [9.994, 10.002, 12.803], [9.85, 0.458, 8.505], [10.076, 9.603, 11.163], [9.228, 7.217, 13.102], [1.952, 2.68, 12.242], [4.16, 7.373, 12.318], [3.967, 4.629, 5.199], [7.546, 1.38, 7.769], [0.984, 8.976, 9.07], [7.789, 0.862, 11.749], [3.644, 0.997, 6.68], [3.87, 9.921, 6.25], [9.304, 4.615, 6.242], [4.434, 3.283, 11.675], [1.226, 3.705, 5.49], [9.073, 5.751, 9.461], [8.522, 3.7, 11.285], [8.76, 9.914, 6.423], [3.258, 1.998, 5.434], [0.198, 10.244, 9.75], [8.424, 10.499, 12.942], [5.7, 2.203, 9.635], [8.746, 4.701, 12.546], [10.393, 9.243, 14.161], [2.073, 2.758, 8.357], [3.134, 3.408, 18.038], [3.238, 9.095, 21.98], [8.355, 2.06, 18.393], [8.328, 2.933, 20.211], [1.485, 7.981, 22.265], [5.051, 5.615, 19.355], [1.443, 8.304, 20.173], [1.174, 1.124, 16.846], [9.197, 0.251, 18.567], [8.477, 5.443, 19.745], [3.545, 0.818, 18.663], [1.616, 3.22, 20.194], [3.049, 9.679, 19.748], [3.35, 4.5, 19.88], [4.976, 8.792, 20.064], [10.236, 0.068, 23.368], [8.485, 4.165, 23.794], [4.984, 4.165, 23.801], [10.279, 3.105, 18.389], [8.487, 1.359, 23.743], [1.488, 9.419, 23.792], [6.846, 3.491, 18.059], [5.07, 7.622, 15.832], [10.423, 5.64, 17.819], [10.235, 9.095, 21.979], [8.484, 9.417, 23.794], [4.985, 6.608, 23.744], [3.237, 5.315, 23.37], [10.233, 1.318, 21.783], [3.238, 0.064, 23.371], [1.483, 6.609, 23.737], [8.446, 8.625, 20.166], [1.482, 1.361, 23.74], [10.256, 9.439, 19.688], [10.35, 4.735, 19.644], [1.286, 0.316, 19.77], [6.736, 0.066, 23.37], [3.238, 3.845, 21.979], [8.484, 2.73, 22.268], [0.938, 7.23, 15.807], [6.732, 3.846, 21.98], [3.237, 1.318, 21.788], [4.986, 9.416, 23.797], [1.712, 1.845, 18.542], [6.73, 6.569, 21.788], [1.727, 5.719, 19.527], [6.733, 9.097, 21.978], [2.99, 8.513, 18.159], [10.235, 6.567, 21.784], [8.484, 7.981, 22.268], [6.734, 5.314, 23.372], [1.36, 7.102, 17.863], [5.399, 0.349, 15.89], [3.137, 4.373, 16.258], [4.961, 3.202, 20.214], [6.309, 9.11, 15.603], [1.488, 4.167, 23.794], [3.237, 6.568, 21.786], [4.989, 1.359, 23.746], [3.09, 6.098, 17.151], [8.487, 6.606, 23.738], [6.788, 9.602, 19.53], [6.768, 4.452, 19.827], [10.237, 3.843, 21.979], [4.986, 7.978, 22.269], [1.487, 2.729, 22.266], [10.237, 5.315, 23.367], [8.716, 5.641, 15.463], [9.579, 7.401, 15.048], [3.024, 0.219, 12.204], [4.985, 2.728, 22.271], [6.734, 1.32, 21.786], [5.121, 1.933, 17.476], [9.962, 10.493, 16.356], [1.452, 3.951, 15.46], [10.001, 4.025, 16.267], [6.746, 4.719, 15.665], [4.173, 0.336, 14.057], [8.321, 8.819, 15.743], [2.976, 7.847, 15.091], [0.456, 0.805, 12.898], [6.64, 0.903, 18.734], [6.346, 1.532, 12.096], [0.078, 8.695, 17.872], [8.867, 1.988, 16.415], [4.803, 7.344, 17.998], [4.877, 3.577, 15.851], [3.705, 9.99, 10.214]]}, "structure_after_r2SCAN": {"cell_angstrom": [10.5, 10.5, 29.0], "elements": "O Si O Si O O O Si O O Si Si O O Si Si O Si O Si O O O O O O Si O O Si Si O Si O O O O O O O O O Si O Si Si Si Si O O O O O O O O Si Si O O O O Si Si O O Si O O O O Si O O Hf O Hf O O O O O O O Hf Hf O Hf O O O O O O O O O O O Hf O Hf O O O Hf Hf O Hf O Hf O O O O Hf O O O O O Hf Hf Hf O Hf O Hf O O O O O Hf Hf O Hf Hf Hf O Hf O Hf O Dy Dy O Dy Ag Ag O Ag O O O O O Dy O Ag", "tags": "1001101011100111000101100011100111001000000110010111100010001011001111101211211111111112221221112222222121112221222121212221111122212112222111221111111111111111", "positions_angstrom": [[5.882, 9.079, 13.162], [8.084, 5.656, 6.626], [2.458, 1.23, 7.823], [1.556, 1.098, 11.879], [4.137, 6.168, 9.949], [4.621, 7.228, 5.532], [2.52, 3.251, 9.816], [8.967, 0.831, 7.211], [6.599, 6.562, 12.501], [5.954, 8.345, 10.632], [2.842, 3.567, 11.369], [7.81, 8.662, 6.828], [7.625, 8.585, 8.461], [8.414, 6.594, 10.689], [3.197, 6.481, 11.242], [6.748, 9.301, 9.626], [8.011, 5.58, 8.255], [2.859, 3.557, 5.794], [8.404, 7.239, 6.3], [8.222, 6.354, 12.316], [5.014, 1.647, 7.269], [1.872, 7.263, 10.738], [8.738, 2.14, 11.5], [6.356, 9.006, 6.196], [0.539, 3.223, 7.991], [4.599, 8.04, 7.995], [5.792, 2.723, 11.168], [9.332, 4.259, 10.067], [6.039, 8.921, 17.318], [5.016, 5.669, 5.946], [3.93, 6.607, 8.421], [7.589, 10.438, 10.431], [1.233, 7.393, 9.246], [2.668, 5.091, 11.863], [9.648, 1.973, 6.262], [4.716, 5.544, 7.523], [1.111, 0.911, 10.294], [10.43, 6.488, 8.979], [6.643, 5.344, 5.862], [5.637, 10.237, 8.785], [2.336, 6.854, 8.179], [2.965, 3.714, 7.405], [6.07, 1.26, 8.416], [6.87, 3.907, 11.123], [5.664, 7.854, 12.202], [10.417, 3.417, 6.472], [4.815, 8.59, 6.466], [9.958, 9.826, 12.694], [9.85, 0.458, 8.505], [10.028, 9.507, 11.069], [9.095, 7.458, 13.044], [1.855, 2.646, 12.212], [4.092, 7.355, 12.245], [3.967, 4.629, 5.199], [7.546, 1.38, 7.769], [0.984, 8.976, 9.07], [7.757, 0.851, 11.778], [3.644, 0.997, 6.68], [3.87, 9.921, 6.25], [9.304, 4.615, 6.242], [4.371, 3.182, 11.677], [1.226, 3.705, 5.49], [9.06, 5.76, 9.481], [8.476, 3.736, 11.339], [8.76, 9.914, 6.423], [3.258, 1.998, 5.434], [0.171, 10.222, 9.714], [8.433, 10.461, 12.938], [5.733, 2.198, 9.648], [8.738, 4.777, 12.572], [10.413, 9.191, 14.101], [2.073, 2.758, 8.357], [2.497, 3.512, 17.23], [2.66, 9.239, 21.205], [7.79, 2.211, 17.608], [7.891, 3.119, 19.429], [0.907, 8.125, 21.491], [4.591, 5.785, 18.868], [0.85, 8.39, 19.358], [0.652, 1.184, 16.058], [8.692, 0.393, 17.679], [7.892, 5.636, 19.009], [2.983, 0.971, 17.948], [1.043, 3.249, 19.423], [2.472, 9.869, 18.998], [2.767, 4.648, 19.013], [4.389, 8.994, 19.373], [9.658, 0.212, 22.594], [7.907, 4.31, 23.02], [4.406, 4.309, 23.027], [9.716, 3.186, 17.575], [7.909, 1.504, 22.969], [0.91, 9.564, 23.017], [6.32, 3.68, 17.322], [4.662, 7.716, 15.355], [9.913, 5.729, 17.158], [9.657, 9.24, 21.204], [7.906, 9.562, 23.02], [4.407, 6.752, 22.97], [2.659, 5.459, 22.596], [9.655, 1.462, 21.009], [2.66, 0.209, 22.596], [0.904, 6.754, 22.962], [7.878, 8.875, 19.441], [0.904, 1.505, 22.966], [9.662, 9.522, 18.791], [9.673, 4.728, 18.96], [0.677, 0.391, 18.949], [6.158, 0.21, 22.596], [2.66, 3.99, 21.205], [7.906, 2.874, 21.494], [0.894, 6.907, 15.412], [6.154, 3.991, 21.206], [2.659, 1.463, 21.014], [4.408, 9.56, 23.023], [1.121, 1.966, 17.74], [6.152, 6.713, 21.014], [0.984, 5.733, 19.126], [6.155, 9.241, 21.204], [2.486, 8.647, 17.445], [9.657, 6.712, 21.009], [7.906, 8.125, 21.493], [6.156, 5.459, 22.598], [0.93, 7.091, 17.539], [5.104, 0.544, 15.51], [2.484, 4.794, 15.574], [4.358, 3.288, 19.363], [5.943, 9.23, 15.245], [0.91, 4.312, 23.019], [2.659, 6.713, 21.012], [4.411, 1.503, 22.972], [2.659, 6.023, 17.204], [7.909, 6.751, 22.964], [6.201, 9.881, 18.995], [6.219, 4.624, 19.115], [9.659, 3.988, 21.204], [4.408, 8.123, 21.495], [0.909, 2.874, 21.492], [9.658, 5.46, 22.593], [8.214, 5.922, 15.008], [9.362, 7.523, 15.122], [2.832, 0.143, 12.067], [4.407, 2.872, 21.496], [6.156, 1.465, 21.012], [4.528, 2.26, 16.909], [9.354, 10.805, 15.493], [0.926, 3.966, 14.857], [9.43, 4.161, 15.507], [6.101, 5.175, 15.102], [3.852, 0.427, 13.87], [7.933, 8.973, 15.292], [2.484, 8.534, 14.767], [0.325, 0.717, 12.815], [6.103, 1.128, 18.104], [6.308, 1.496, 12.118], [-0.534, 8.555, 17.047], [8.241, 2.216, 15.603], [4.35, 7.494, 17.503], [4.206, 3.973, 15.214], [3.872, 10.146, 10.289]]}, "notes_on_the_results": {"known_limit": "Where our DFT code holds a lanthanide's 4f shell in the core, it uses pslibrary's PAW files with an added f projector. That projector was set by agreement with VASP, so a repeat in VASP isn't wholly independent. "}, "run_times": ["melt and quench of 2 cells with the learned potential PET-MAD, 64 runs (160 atoms): 2,062 to 4,887 s each on 4 vCPUs (AMD EPYC, Intel Xeon).", "r²SCAN relaxation in our DFT code, 120 runs (160 atoms): 135 to 909 s each on 16 vCPUs (AMD EPYC, Intel Xeon).", "HSE06 single point in our DFT code, 3 runs (160 atoms): 547 to 818 s each on 16 vCPUs (AMD EPYC)."]}